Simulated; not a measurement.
{"formula": "Li2TeS3", "space_group": "P2_1/c", "property": "elastic stiffness", "method": {"name": "r²SCAN, from the stresses under strains of about 1% with the atoms relaxed, at 0 K", "program": "dft", "known_error": "In our tests of r²SCAN on semiconductors and insulators without moments, the bulk modulus was typically 6% from the measured one (167 crystals), and the shear modulus 4%, mostly too high (57)."}, "notes": ["The constants are the independent ones, in Voigt's notation, with x along a and y in the plane of a and b.", "The first three moduli are a polycrystal's, as Hill's means of Reuss's and Voigt's bounds, and they give the sound speeds and the Debye temperature. The hydrostatic bulk modulus is a single crystal's, in the limit of zero pressure. The minimum conductivity is Cahill's estimate of what vibrations alone would carry in the same solid fully disordered, at high temperature, and isn't the crystal's.", "An elastically stable crystal can still have unstable vibrations.", "The values leave out spin–orbit coupling.", "The remaining notes are on the crystal's structure and ground state.", "The gap in r²SCAN is typically 20 to 30% too narrow, by our tests."], "values": {"bulk_modulus_GPa": 26.0, "shear_modulus_GPa": 19.1, "young_modulus_GPa": 46.0, "poisson_ratio": 0.2, "elastically_stable": true, "elastic_constants_GPa": {"C11": 56.4, "C12": 13.1, "C13": 12.9, "C22": 51.5, "C23": 12.8, "C33": 49.3, "C44": 19.0, "C55": 18.2, "C66": 19.5, "C15": 0.8, "C25": 0.9, "C35": 3.7, "C46": 2.5}, "density_g_per_cm3": 3.19, "hydrostatic_bulk_modulus_GPa": 25.8, "bulk_modulus_bounds_GPa": [25.8, 26.1], "shear_modulus_bounds_GPa": [19.0, 19.2], "universal_anisotropy_index": 0.07, "bulk_over_shear_modulus": 1.36, "young_moduli_along_x_y_z_GPa": [51.0, 46.4, 43.7], "linear_compressibilities_along_x_y_z_per_TPa": [11.5, 13.0, 14.2], "longitudinal_sound_speed_km_per_s": 4.02, "transverse_sound_speed_km_per_s": 2.45, "mean_sound_speed_km_per_s": 2.71, "debye_temperature_K": 294, "minimum_lattice_thermal_conductivity_W_per_m_K": 0.66}, "structure": {"cell": {"a": 5.434, "b": 11.554, "c": 7.893, "beta": 91.65}, "sites": [["Li", "4e", 0.2357, 0.0862, 0.37], ["Li", "4e", 0.258, 0.7273, 0.3548], ["Te", "4e", 0.2837, 0.0874, 0.8172], ["S", "4e", 0.2294, 0.2445, 0.6238], ["S", "4e", 0.2561, 0.5718, 0.1303], ["S", "4e", 0.2826, 0.599, 0.6368]], "relaxed_in": "r²SCAN", "starting_structure": "a calculated one from the Materials Project"}, "ground_state": {"method": "r²SCAN", "program": "dft", "energy_above_hull_meV_per_atom": 0, "magnetic_order": "none"}, "run_times": {"this_property": ["r²SCAN relaxation in a fixed cell for the elastic constants, 9 runs (24 atoms, 36 k-points): from 12 s (3 steps) to 25 s (6 steps) on 16 vCPUs (AMD EPYC), summing to 2.8 min."]}}